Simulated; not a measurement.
{"formula": "Al4B6O15", "space_group": "R3", "property": "point defect", "of": {"defect": "F on O's site", "site": ["O", "9b", 0.1748, 0.7979, 0.8999]}, "method": {"name": "r²SCAN supercell at one k-point, searched from several starting structures in PBEsol, corrected for its size, and set against HSE06's band edges", "program": "VASP 6.6.1, with our DFT code for the band edges and the permittivity, and pydefect 0.10.1 for the correction", "known_error": "Twenty donors' levels were 0.15 eV from measured ones on average, but the seven deeper than 0.1 eV were 0.4 off and the worst 1.4; formation energies were 0.5 eV off for Schottky and Frenkel pairs, nearly all in halides, and a like calculation of neutral oxygen vacancies was 0.8 eV off."}, "notes": ["The remaining notes are on the crystal's structure and ground state.", "The gap in r²SCAN is typically 20 to 30% too narrow, by our tests."], "caution": "Some of these results are doubtful; see the notes after them.", "values": {"host_band_gap_eV": 7.76, "stable_charges": [1, -1], "transition_levels": [{"charges": "+1/-1", "above_valence_band_eV": 4.89, "below_conduction_band_eV": 2.87}], "formation_energy_with_fermi_level_at_valence_band_top_eV": {"+1": -2.2, "0": 2.92, "-1": 7.58}, "formation_energy_with_fermi_level_in_mid_gap_eV": 1.68, "growth_for_these_energies": {"favours_the_defect": "most", "chemical_potentials_from_elements_at_0_K_eV": {"F": -4.71, "O": -4.11}, "in_equilibrium_with": ["solid B₂O₃ from the Materials Project", "solid B₆O from the Materials Project", "solid Al₆(BO₃)₅F₃ from the Materials Project"]}, "capture_of_a_carrier": {"charge_before": -1, "captures": "hole", "zero_phonon_line_eV": 4.67, "relaxation_energy_eV": 2.36, "mean_phonon_energy_meV": 89, "huang_rhys_factor": 26.7, "classical_barrier_to_nonradiative_capture_eV": 0.56, "emission_peak_if_radiative_eV": 2.3, "emission_width_at_300_K_eV": 1.11}}, "structure": {"cell": {"a": 11.44, "c": 6.48}, "sites": [["Al", "3a", 0, 0, 0], ["Al", "9b", 0.0243, 0.7675, 0.0578], ["B", "9b", 0.185, 0.0422, 0.3136], ["B", "9b", 0.1968, 0.1356, 0.6579], ["O", "9b", 0.0578, 0.155, 0.1805], ["O", "9b", 0.0702, 0.6844, 0.2594], ["O", "9b", 0.1549, 0.1176, 0.8594], ["O", "9b", 0.1622, 0.0274, 0.5254], ["O", "9b", 0.1748, 0.7979, 0.8999]], "relaxed_in": "r²SCAN", "starting_structure": "a calculated one from the Materials Project"}, "ground_state": {"method": "r²SCAN", "program": "our DFT code", "energy_above_hull_meV_per_atom": 0, "magnetic_order": "none"}, "notes_on_the_results": {"notes": ["Charges from +1 to −1 were calculated, in a supercell of 100 atoms whose images lie 10.9 Å apart. There, at one mean-value k-point, away from Γ, VASP relaxed 13 defect structures with PBEsol, and then, with r²SCAN, the best at each charge that the defect held. A relaxation stops, often at its first step in the second functional, once it is predicted to gain under 4 meV more in the first or 8 meV in the second, and that gain is counted. One that runs out of steps may have up to 50 meV left. The size correction (after Kumagai and Oba) uses a static permittivity of 5.2 to 6.0 by axis. Of three sites it is on the one that is lowest at a charge of +1, by 0.02 and 0.42 eV in PBEsol. Its other charges were started only there, and on another site its levels may differ. Of the five sites that O has, only three were calculated.", "Aligned by the mean electrostatic potential, HSE06's valence-band top lies 0.90 eV below r²SCAN's, and its conduction-band bottom 0.27 eV above r²SCAN's, whose gap is 6.59 eV with the supercell's settings. Unless it is said below, a deep level stays put while those edges move, so its depth changes by that edge's shift.", "The level (+1/−1) takes more than one electron at once (negative U), and there the charge 0 lies 0.22 eV higher.", "At a charge of +1, it has 1 B at 1.46 Å and 1 Al at 2.09 Å, where O had 1 B at 1.37 Å and 2 Al at 1.88 to 1.93 Å (of which 1 Al is now 2.23 Å away). At a charge of −1, it has 2 Al at 1.82 to 1.85 Å, where O had 1 B at 1.37 Å and 2 Al at 1.88 to 1.93 Å (of which 1 B is now 2.68 Å away), and lies 0.3 Å off the site, and one B atom has moved 1.2 Å away from the defect's site.", "At a charge of −1 the defect can capture a hole from the valence-band top, which frees 4.67 eV. The atoms then move, by 3.7 amu^½ Å in mass-weighted distance, and give 2.36 eV to phonons, so the emission peaks at 2.30 eV. Of that relaxation, 0.33 eV is the correction for the cell's size, mostly for the ions' polarisation beyond it. The motion and its forces are only those within the cell. By the forces that set off that motion, the phonons' mean energy is 89 meV, and so the Huang–Rhys factor is 27. That makes the band 1.08 eV wide at half its height in the cold, and 1.11 eV at 300 K. The two states' parabolas cross 0.56 eV up, which is the classical barrier to capture without light. Any error in HSE06's gap passes into these energies. This capture is at the level (0/−1), 4.67 eV above the valence-band top and 3.10 eV below the conduction-band bottom. That isn't among the levels above, since the state at a charge of 0 misses being stable by 0.22 eV where it comes nearest. In that state, with one unpaired electron and 70% of the atoms' spin on one B, it has 2 Al at 1.84 to 1.88 Å and 1 B at 2.20 Å, where O had 1 B at 1.37 Å and 2 Al at 1.88 to 1.93 Å, and one B atom has moved 0.7 Å away from the defect's site. Stiff modes rule the phonons' mean energy, so the Huang–Rhys factor is a lower bound. The hole is taken from its band's edge, though by this method it first traps itself in this crystal, by 0.89 eV, which would lower the zero-phonon line by as much. In our tests in GaN, this method's emission peaks were 0.15 to 0.9 eV too low.", "F₂ and O₂ are taken as no richer than at 1000 K and 1 bar, and all else is at 0 K. With the Fermi level less than 2.20 eV above the valence-band top, or less than 0.18 eV below the conduction-band bottom, its energy is below zero, so it would form until it had pushed the Fermi level back.", "Only the nearest neighbours are listed, so longer bonds may be left out. HSE06 often makes so wide a gap too narrow, by a few tenths of an eV or, in the widest, by over 2 eV, so levels may lie further from one edge or both than is given, and one just inside the true gap may be missed. The edges' error also passes into the formation energies of charged states, and of those with a shallow or localised carrier."]}, "run_times": {"this_property": ["Our DFT code, r²SCAN single point (25 atoms, 54 k-points): 15 s on 4 vCPUs (AMD EPYC).", "Our DFT code, HSE06 single point (25 atoms, 3×3×3 k-mesh): 25 s on 16 vCPUs (AMD EPYC).", "Our DFT code, r²SCAN single point with band energies (25 atoms, 80 k-points, bands at 4 k-points): 16 s on 4 vCPUs (AMD EPYC).", "Our DFT code, r²SCAN DFPT Γ-point phonons, permittivity and Born charges with their ground state (25 atoms, 54 k-points, further k-points of its own for the field's response): 46 s on 16 vCPUs (AMD EPYC).", "pydefect, finite-size charge corrections, 13 runs: 2 to 3 s each on 4 vCPUs, summing to 28 s.", "Its runs, timed or not, include those on the perfect crystal, and any on an element, but not those behind its hull of competing phases."]}}